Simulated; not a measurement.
{"formula": "PdC4N2H6Br2", "space_group": "P2_1/c", "property": "spin–orbit splittings at the band edges", "method": {"name": "r²SCAN with spin–orbit coupling", "program": "dft", "known_error": "In our tests on 11 semiconductors with no atom heavier than tellurium, r²SCAN's split-off energies were typically 5% under the measured ones (in Carrier and Wei, arXiv:cond-mat/0403409), while its gaps are usually too narrow, and its spin splittings have had only one test against measurement (Sakano et al., arXiv:1205.3005)."}, "notes": ["The bands, and so the gap, were made self-consistent with spin–orbit coupling, with no atom moved.", "The crystal has an inversion, which with time reversal keeps every level twofold, so no band's spins are split.", "Coordinates of k are in the reciprocal axes of the conventional cell.", "The remaining notes are on the crystal's structure and ground state.", "In a crystal of molecules, the gap in r²SCAN+rVV10 was typically 35 to 45% narrower than by G₀W₀ in our tests."], "caution": "Some of these results are doubtful; see the notes after them.", "values": {"r²SCAN_gap_without_the_coupling_eV": 2.4, "r²SCAN_gap_with_the_coupling_eV": 2.33, "valence_top_at": "Γ", "conduction_bottom_at": "near k = (0.21, 0, 0.25)", "valence_spin_splitting_meV": 0, "valence_spin_splitting_coefficient_α_eV_Å": 0, "conduction_spin_splitting_meV": 0, "conduction_spin_splitting_coefficient_α_eV_Å": 0}, "structure": {"cell": {"a": 5.136, "b": 11.886, "c": 7.007, "beta": 89.96}, "sites": [["Pd", "2a", 0, 0, 0], ["C", "4e", 0.3754, 0.1321, 0.6025], ["C", "4e", 0.4278, 0.5902, 0.7709], ["N", "4e", 0.2695, 0.5552, 0.6715], ["H", "4e", 0.2803, 0.2061, 0.6638], ["H", "4e", 0.2289, 0.067, 0.579], ["H", "4e", 0.4654, 0.1548, 0.4664], ["Br", "4e", 0.1107, 0.6486, 0.2732]], "relaxed_in": "r²SCAN+rVV10", "starting_structure": "a measured one from the Crystallography Open Database"}, "ground_state": {"method": "r²SCAN+rVV10", "program": "dft", "energy_above_hull_meV_per_atom": 275, "magnetic_order": "none"}, "notes_on_the_results": {"notes": ["Without the coupling, the valence edge at Γ has three levels within 230 meV. With it, the second pair of levels there lies 122 meV lower than the first, and the third 359 meV lower. The closest fit to one threefold level has a split-off energy of 247 meV. That doesn't count as a value, since without the coupling another level lies only 104 meV beyond them, and may be among those pairs.", "Without the coupling, the conduction edge isn't a threefold level that lies clear of the other bands, so it gets no split-off energy."]}, "run_times": {"this_property": ["r²SCAN single point (30 atoms, 24 k-points): 9 s on 4 vCPUs (AMD EPYC).", "r²SCAN single point (30 atoms, 108 k-points): 10 s on 16 vCPUs (AMD EPYC).", "r²SCAN single point with band energies, 3 runs (30 atoms, 24 k-points): from 6 s (bands at 17 k-points) to 10 s (bands at 79 k-points) on 16 vCPUs (AMD EPYC), summing to 23 s.", "r²SCAN+SOC single point with band energies (30 atoms, 24 k-points, with a search for the band edges over many further k-points): 17 s on 16 vCPUs (AMD EPYC).", "Together these used 14 vCPU-minutes."]}}